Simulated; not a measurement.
{"formula": "K3InPa2Te6", "space_group": "C2/m", "property": "refractive index and optical absorption", "method": {"name": "r²SCAN+rVV10 by independent particles, moved to HSE06's gap, without excitons, local fields, phonons or spin–orbit coupling", "program": "dft", "known_error": "We have no test on magnets, and in our tests on 54 other crystals with direct gaps over 1.2 eV, it missed the refractive index measured below the gap by 3% on average."}, "notes": ["In a magnet one shift for all transitions is crude, and those within an ion's own shell, which colour many such crystals, are missing. With Pa, spin–orbit coupling could lower the edge by anything from almost nothing to about 1.2 eV, and no value from this spectrum is corrected for that. If p, d or f levels of Pa and Te form a band edge, spin–orbit coupling mixes them, which can brighten a weak or forbidden transition, though not one that parity forbids, and can shrink the spread between polarisations. r²SCAN+rVV10 misplaces the f levels of Pa, so the transitions from or to them are unreliable.", "Spin–orbit coupling, which is left out, splits a partly filled f shell, and may change the gap and this spectrum markedly.", "The onsets share the error of HSE06's gap. We have no test on such magnets, and in our tests on four magnetic dioxides of actinides HSE06 missed the measured gap by 0.3 eV on average.", "The remaining notes are on the crystal's structure and ground state.", "Few compounds of Pa have been made, so a missing competing phase is likelier than usual.", "A partly filled 5f shell has several states in r²SCAN, and a calculation can end in one that is up to 0.1 eV per atom above the lowest, with another gap and another ranking of the magnetic orders.", "With moments on an open 5f shell, the gap in r²SCAN+rVV10 was typically one to two thirds of HSE06's in our tests, both without spin–orbit coupling, which may narrow them.", "r²SCAN+rVV10 can choose the wrong magnetic order, or give one to a crystal that really has none."], "caution": "Some of these results are doubtful; see the notes after them.", "structure": {"cell": {"a": 20.594, "b": 4.578, "c": 9.75, "beta": 103.64}, "sites": [["K", "2a", 0, 0, 0], ["K", "4i", 0.3454, 0, 0.6602], ["In", "2c", 0, 0, 0.5], ["Pa", "4i", 0.3343, 0, 0.1658], ["Te", "4i", 0.1704, 0, 0.623], ["Te", "4i", 0.1751, 0, 0.0643], ["Te", "4i", 0.481, 0, 0.2478]], "relaxed_in": "r²SCAN+rVV10", "starting_structure": "a calculated one from the Alexandria database"}, "values": {"refractive_index_at_long_wavelengths": 2.72, "electronic_permittivity": 7.4, "refractive_index_at_589_nm": 2.86, "refractive_index_at_589_nm_by_polarisation": {"at 20° from c": 2.64, "at 37° from a": 2.81, "at 20° from b": 3.12}, "birefringence_at_long_wavelengths": 0.521, "birefringence_at_589_nm": 0.471, "abbe_number": null, "onset_of_direct_absorption_at_1_per_μm_eV": 1.19, "onset_above_band_gap_eV": 0.36, "onset_of_direct_absorption_at_10_per_μm_eV": 2.55, "direct_absorption_at_589_nm_per_μm": 6.3, "efficiency_of_an_ideal_solar_cell_0.5_μm_thick_by_direct_absorption_percent": 20.4}, "ground_state": {"method": "r²SCAN+rVV10", "program": "dft", "energy_above_hull_meV_per_atom": 42, "magnetic_order": "antiferromagnetic"}, "notes_on_the_results": {"notes": ["Every transition is moved up by 0.46 eV, which makes the least direct gap 1.10 eV, as in HSE06. The band gap in HSE06 is 0.83 eV, and without phonons nothing is absorbed between the two.", "The transition across r²SCAN+rVV10's least direct gap is weak: its Kane energy 2|p|²/m is 0.04 eV, as a mean over polarisations. The first transition at that point whose mean Kane energy is 1 eV or more lies 2.23 eV higher.", "Some polarisation reaches 1 per μm at 1.11 eV, and at 1.44 eV all of them do, a spread of 0.33 eV. The first polarisation lies at 53° from a and the last at 38° from c, 87° apart. In between, the strongest absorption falls back to 1.6 per μm, at 1.18 eV.", "Up to 8 eV, the mean ε₂, smoothed by 0.1 eV, has peaks of 2.3 at 1.9 eV, 8.6 at 3.5 eV and 9.0 at 5.1 eV.", "Light of 589 nm lies above the direct gap, so the index there is the real part of a complex one, which we haven't tested and which can change fast with the wavelength. The mean index rises by 0.2457 from 656 to 486 nm, for an Abbe number of 7.6, which doesn't count, since the crystal absorbs at or near those wavelengths.", "Sunlight (AM1.5G) offers 52.9 mA/cm² above the band gap of 0.83 eV, of which a film 500 nm thick on a mirror, with no reflection at its front, absorbs 41.2 by direct transitions. With only the radiative loss of a perfect absorber with that gap, a film's efficiency would be 20.4%.", "The remaining notes are on the crystal's structure and ground state.", "The ground state's moments on protactinium are the spins alone, without the orbital moments that spin–orbit coupling brings. The real moments on protactinium, and their order, may be quite different, or they may vanish.", "The ground state's band edges weren't searched for again with spin–orbit coupling, so its gap with that may be too wide."]}, "run_times": {"this_property": ["HSE06 single point with band energies, 2 runs (24 atoms, 8 k-points, bands at 4 k-points, spin-polarised): 30 to 86 min each on 32 vCPUs (Intel Xeon).", "PBEsol+U single point, 2 runs (24 atoms, 4 k-points, spin-polarised): 32 s to 17 min each on 4 vCPUs (Intel Xeon).", "PBEsol+U search for the lowest filling of the orbitals (24 atoms, 4 k-points, spin-polarised, light settings): 16 min on 4 vCPUs (Intel Xeon).", "r²SCAN+rVV10 single point with independent-particle optics, with its SCF unconverged, 2 runs (24 atoms, 48 k-points, spin-polarised): 17 min (1 k-point for the optics, 89 empty bands) and 27 min (198 empty bands) on 16 vCPUs (Intel Xeon).", "r²SCAN+rVV10 single point with independent-particle optics, 2 runs (24 atoms, 48 k-points, spin-polarised): 25 min (1 k-point for the optics, 89 empty bands) and 85 min (198 empty bands, k·p interpolation between the k-points) on 32 vCPUs (Intel Xeon).", "Together these used 134 vCPU-hours."]}}